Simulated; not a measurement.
{"formula": "NbP", "space_group": "P-6m2", "property": "phonon spectrum", "method": {"name": "harmonic phonons by finite displacements in r²SCAN", "program": "The DFT code for the forces and phonopy 4.13 for the interpolation, with our own scripts for the force constants and sums", "known_error": "In our tests on crystals that r²SCAN makes metals without moments, the entropy at 298 K was typically 2% from the measured one and at worst 13% too low (13 crystals), the highest optical frequency at Γ, without any longitudinal shift, typically 4% and at worst 14% (14), and the zone's boundary wasn't tested."}, "notes": ["The force constants are from frozen waves at 12 distinct wavevectors, on a superlattice that is at least 13 Å across.", "The electrons are smeared by 0.15 eV, which weakens any anomaly that comes from the Fermi surface.", "The sums over the modes are given whether or not the crystal survives to each temperature, and leave out anharmonicity, thermal expansion and the electrons' part.", "The k-points can move a metal's low modes far: in our tests a denser mesh raised one by half in one metal, and made a large imaginary one real in another.", "An instability that the Fermi surface causes between the calculated wavevectors could be missed, as could a weak one to a uniform strain.", "The Debye temperature is that of a Debye spectrum with the same mean frequency, and can lie far from the usual one, which rests on the sound waves.", "The dispersion's lines are in the reciprocal axes of the conventional cell, and run from Γ up to the wave that doubles the primitive cell. A point with * is interpolated, which is least sure for the lowest branches, and can make a real mode imaginary."], "caution": "The crystal's structure or ground state is in some doubt; see the notes after the results.", "structure": {"cell": {"a": 3.334, "c": 3.327}, "sites": [["Nb", "1a", 0, 0, 0], ["P", "1d", "1/3", "2/3", 0.5]], "relaxed_in": "r²SCAN", "starting_structure": "a calculated one from the Open Quantum Materials Database"}, "values": {"has_imaginary_modes": false, "highest_frequency_cm-1": 394, "optical_frequencies_at_gamma_cm-1": [312, 366, 366], "frequencies_at_zone_boundary_cm-1": {"M": [138, 221, 240, 335, 339, 379], "L": [186, 200, 231, 330, 380, 382], "A": [212, 212, 264, 285, 285, 389]}, "dispersion_cm-1": {"(ζ, 0, 0)": {"ζ = 0": [0, 0, 0, 312, 366, 366], "ζ = 1/8*": [50, 76, 94, 319, 364, 369], "ζ = 1/4": [95, 146, 174, 330, 356, 373], "ζ = 3/8*": [127, 199, 224, 335, 345, 377], "ζ = 1/2": [138, 221, 240, 335, 339, 379]}, "(ζ, ζ, 0)": {"ζ = 0": [0, 0, 0, 312, 366, 366], "ζ = 1/6*": [119, 165, 187, 333, 355, 371], "ζ = 1/4": [160, 219, 224, 336, 349, 368], "ζ = 1/3*": [174, 230, 236, 335, 351, 363], "ζ = 1/2": [138, 221, 240, 335, 339, 379]}, "(0, 0, ζ)": {"ζ = 0": [0, 0, 0, 312, 366, 366], "ζ = 1/8*": [68, 68, 101, 334, 358, 358], "ζ = 1/4": [131, 131, 184, 336, 336, 372], "ζ = 3/8*": [184, 184, 241, 305, 305, 389], "ζ = 1/2": [212, 212, 264, 285, 285, 389]}}, "density_of_states": {"bin_width_cm-1": 20, "percent_of_modes": [0, 0, 0, 1, 1, 2, 3, 5, 7, 10, 10, 12, 1, 0, 0, 2, 10, 17, 15, 6]}, "mean_frequency_cm-1": 271, "mean_frequency_by_element_cm-1": {"Nb": 214, "P": 329}, "debye_temperature_of_the_mean_frequency_K": 521, "widest_gap_cm-1": 21, "branch_groups": [{"branches": 3, "range_cm-1": [0, 264], "kinetic_energy_percent": {"Nb": 86, "P": 14}}, {"branches": 3, "range_cm-1": [285, 394], "kinetic_energy_percent": {"P": 86, "Nb": 14}}], "zero_point_energy_meV_per_atom": 50.5, "vibrational_free_energy_meV_per_atom": {"50 K": 50, "100 K": 49, "200 K": 40, "298 K": 22, "600 K": -74, "1000 K": -258}, "vibrational_entropy_J_per_K_mol_atoms": {"50 K": 0.7, "100 K": 4.2, "200 K": 13.8, "298 K": 21.7, "600 K": 37.8, "1000 K": 50.2}, "isochoric_heat_capacity_J_per_K_mol_atoms": {"50 K": 2.1, "100 K": 9.1, "200 K": 18.1, "298 K": 21.4, "600 K": 24.0, "1000 K": 24.6}, "isochoric_specific_heat_at_298_K_J_per_g_K": 0.346, "mean_on_site_force_constant_N_per_m": {"Nb": 275, "P": 206}, "rms_displacement_along_one_axis_at_298_K_Å": {"Nb": 0.051, "P": 0.06}, "rms_displacement_along_one_axis_at_0_K_Å": {"Nb": 0.031, "P": 0.043}, "rms_displacement_by_axis_at_298_K_Å": {"Nb": {"c": 0.047, "perpendicular to c": 0.053}, "P": {"c": 0.058, "perpendicular to c": 0.061}}}, "measured": ["Measured on NbP (non-centrosymmetric body-centred tetragonal (NbAs type), I41md): highest zone-centre phonon 389.2 cm⁻¹ (single crystal, 300 K, polarized micro-Raman).", "Measured on NbP (I41md): highest zone-centre phonon 391 cm⁻¹ (single crystal, Raman at room temperature)."], "ground_state": {"method": "r²SCAN", "program": "dft", "energy_above_hull_meV_per_atom": 11, "magnetic_order": "none"}, "notes_on_the_results": {"notes": ["The zone's boundary is listed only where a wave doubles the cell. The softest mode there has 81% of its kinetic energy on Nb and 19% on P, and moves the atoms mostly perpendicular to c. Nb moves furthest.", "The remaining notes are on the crystal's structure and ground state.", "The crystal lies 11 meV per atom above another structure of this formula, one from the Materials Project in space group I4_1md."]}, "run_times": {"this_property": ["r²SCAN single point (2 atoms, 20×20×20 k-mesh): 16 s on 4 vCPUs (AMD EPYC).", "r²SCAN single point, 27 runs: from 16 s (2 atoms, 20×20×20 k-mesh) to 64 s (8 atoms, 2,000 k-points) on 16 vCPUs, summing to 17 min.", "phonopy, phonon spectrum and thermal properties from given force constants (2 atoms): 2 s on 4 vCPUs (AMD EPYC).", "phonopy, phonon density of states from given force constants (2 atoms): 2 s on 4 vCPUs (AMD EPYC).", "phonopy, phonon dispersion from given force constants (2 atoms): 1 s on 4 vCPUs (AMD EPYC).", "Together these used 4.5 vCPU-hours."]}}